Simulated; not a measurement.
{"formula": "BaRuO3", "space_group": "P6_3/mmc", "property": "vacancy", "of": {"defect": "Ru vacancy", "site": ["Ru", "4f", "1/3", "2/3", 0.6564], "charge": 0}, "method": {"name": "r²SCAN supercell, relaxed in a fixed cell", "program": "dft", "known_error": "In 25 pure metals the vacancy's energy was 0.3 eV from the measured one on average and up to 1.1 eV off; no alloy or metallic compound was checked, and of magnetic compounds only two oxides, whose O vacancies were 0.3 and 0.9 eV too high."}, "notes": ["It is in a ferromagnetic supercell of 90 atoms that repeats every 9.9 Å.", "In the compound the chemical potential of Ru is at most its element's, and wherever it is lower, the vacancy costs less by as much.", "An element's sites are numbered in the order in which the structure lists them.", "The remaining notes are on the crystal's structure and ground state.", "The measured crystal that matches it was made under high pressure, and may be only metastable at normal pressure.", "Without a U, r²SCAN can turn an insulating oxide or halide with moments into a metal.", "r²SCAN can give a metal moments that are too large, or that the real one lacks, and can choose the wrong order."], "caution": "The crystal's structure or ground state is in some doubt; see the notes after the results.", "values": {"formation_energy_with_its_atom_put_in_its_element_eV": 1.06, "the_same_with_no_atom_moved_eV": 4.65, "element_as": "hcp Ru (space group P6_3/mmc)", "change_of_net_moment_muB": 2.0}, "structure": {"cell": {"a": 5.744, "c": 14.124}, "sites": [["Ba", "2b", 0, 0, 0.25], ["Ba", "4f", "1/3", "2/3", 0.0906], ["Ru", "2a", 0, 0, 0], ["Ru", "4f", "1/3", "2/3", 0.6564], ["O", "6h", 0.5148, 0.0296, 0.25], ["O", "12k", 0.1645, 0.329, 0.5801]], "relaxed_in": "r²SCAN", "starting_structure": "a measured one from the Crystallography Open Database"}, "ground_state": {"method": "r²SCAN", "program": "dft", "energy_above_hull_meV_per_atom": 0, "magnetic_order": "ferromagnetic"}, "notes_on_the_results": {"notes": ["Of the sites that DFT relaxed, the cheapest is Ru2.", "Relaxing moves the nearest atoms: 6 O by 0.17 Å outwards on average.", "A learned potential (PET-OMat) gave DFT its first guesses, and found no other low minimum by pushing the atoms around this vacancy. Also relaxed: Ru1, 0.55 eV higher (its largest move is O's 0.20 Å). That comparison is only on the relaxation's coarser k-points.", "The remaining notes are on the crystal's structure and ground state.", "The Ru ions lie on a symmetry axis and, by a rough count from the net moment, may have their d level partly filled, and no run started from a Jahn–Teller distortion that alternates from ion to ion. So r²SCAN could have missed a gap that needs such a distortion, or an order of the orbitals or charges.", "The ground state leaves out spin–orbit coupling, which is strong on Ru, and can change or remove the moments, and with them the order and any gap."]}, "run_times": {"this_property": ["The learned potential PET-OMat, relaxations of a supercell with a vacancy (89 atoms, 2 defect positions): 2.9 min on 16 vCPUs (AMD EPYC).", "r²SCAN relaxation in a fixed cell, 3 runs (18 k-points, spin-polarised): from 78 s to 2.9 min (both of those: 89 atoms, 6 steps) on 16 vCPUs (AMD EPYC), summing to 7.0 min.", "r²SCAN single point (30 atoms, 432 k-points, spin-polarised): 4 s on one H100 GPU.", "r²SCAN single point (30 atoms, 54 k-points, spin-polarised): 18 s on 4 vCPUs (AMD EPYC 9R05).", "r²SCAN single point, 3 runs (89 atoms, spin-polarised): from 63 s (18 k-points) to 5.6 min (144 k-points) on 16 vCPUs (AMD EPYC), summing to 8.2 min.", "Together these used 4.8 vCPU-hours and 4 s of an H100.", "Its runs, timed or not, include those on the perfect crystal, but not any shared ones behind its element's energy."]}}